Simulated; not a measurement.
{"material": "amorphous SiO₂/largely crystalline HfO₂ with an oxide layer of 50% Ac and 50% Zr", "family": "dipole layers between amorphous silica and largely crystalline hafnia", "design": {"dopant": "Zr", "codopant": "Ac", "share": 50}, "added_cations_1e14_per_cm2": {"Ac": 3.63, "Zr": 3.63}, "method": "Learned potentials made this structure. NEP89 quenched the two films, and PET-MAD relaxed them, and then, with every mass set to 25 u, melted the middle of the stack at 5000 K, held it at 3200 K for 4.5 ps, cooled it to 1400 K in 9 ps and then to 100 K, and relaxed it. r²SCAN at 500 eV (PAW, Γ point, dipole correction) then relaxed it for up to 12 steps, towards 0.12 eV/Å. Atoms tagged 0 stayed where the potentials put them, and those tagged 2 moved as one body. The undoped stacks' and crystalline oxides' values were calculated beforehand in the DFT code, with the same PAW files. A threshold shift is the vacuum step of a blank, which is the same stack with a layer of HfO₂, less this stack's.", "check_against_measurements": "This method missed its check: for six elements, differences between mean shifts were 0.32 V off, where 0.25 was allowed and predicting no change gives 0.44. That supports a large change's direction, and not its size. The other quantities are unchecked. No measured shift was compared for Ac. No measured shift was compared for Zr.", "limits": "There is no silicon channel, gate metal or fixed charge, and the layer was put at the interface by hand. The potentials have no explicit long-range electrostatics. PET-MAD's energies favour large dipoles more than r²SCAN's do, so it probably exaggerates differences between layers. The slab's free faces can set its gap. The melt's height is fixed by an assumed volume for each oxide, which the added thickness mostly repeats.", "note": "This is one small glass. Its step scatters from glass to glass by 0.6 to 1.2 V, depending on the layer, so only the mean of many is a prediction. A state's shares are as the DFT code divides it among the atoms, and another division would give other shares.", "zero_of_the_shifts": "The blank only adds HfO₂ to HfO₂, which should shift nothing, yet its vacuum step lies 0.26 ± 0.05 V from that of the stack with no layer, for an unknown cause. So the zero of these shifts is unsure by about that much, and those from the blank were mostly more negative than the measured ones.", "threshold_shift_of_all_cells_V": {"mean": -0.488, "standard_error": 0.071, "cells": 126, "mean_from_the_stack_with_no_layer": -0.225}, "r2SCAN": {"vacuum_step_hafnia_less_silica_eV": -0.557, "slab_gap_eV": 4.28, "highest_filled_state_shares": {"O": 0.95, "Si": 0.0, "Hf": 0.03, "Ac": 0.01, "Zr": 0.0}, "lowest_empty_state_shares": {"O": 0.41, "Si": 0.0, "Hf": 0.59, "Ac": 0.0, "Zr": 0.0}, "threshold_shift_V": -1.062, "largest_force_left_eV_per_angstrom": 0.109, "dopants": {"Ac": {"effective_coordination_number": 6.24, "oxygen_bond_angstrom": 2.57, "share_of_its_oxygens_on_Si": 0.48, "share_of_its_oxygens_on_Hf": 0.48}, "Zr": {"effective_coordination_number": 4.73, "oxygen_bond_angstrom": 2.052, "share_of_its_oxygens_on_Si": 0.68, "share_of_its_oxygens_on_Hf": 0.21}}, "Si_O_Si_bridges": 39, "oxygens_on_one_Si": 18, "O_O_bonds": 0}, "structure_from_the_learned_potentials": {"cell_angstrom": [10.5, 10.5, 30.0], "elements": "O O O O O O Si Si O Si Si O Si Si O O O Si O O O O O Si O Si O O O O O O Si O O Si Si Si O Si O O O O Si O O O Si O O Si Si Si O Si O O O Si O Si O O O Si O O O Si O O O Hf O Hf O O Hf O O O O O Hf Hf O O O O O O Hf O Hf O O O O Hf O O O O O O Hf Hf Hf Hf O O Hf O O O Hf Hf O O O Hf O O O Hf Hf Hf O Hf O O O Hf Hf O O Hf O O O O O Hf O O Ac O O O Ac O O O O Zr O O O O Zr Ac Zr Zr O Ac", "tags": "0100101101011100000011111000011001011101100101010000111000100011111111112112211222121222121121121111222111121211222221222121222221211211121121111111111111111111111111", "positions_angstrom": [[6.141, 8.973, 7.599], [9.832, 5.661, 10.994], [9.391, 1.949, 9.359], [10.166, 5.298, 6.553], [0.896, 7.725, 10.187], [6.963, 2.756, 8.712], [8.367, 3.177, 9.43], [0.064, 2.622, 15.728], [1.742, 6.793, 5.781], [4.619, 10.109, 10.803], [8.683, 5.002, 7.159], [1.219, 1.454, 15.651], [8.428, 4.958, 11.518], [7.282, 0.55, 12.301], [5.403, 3.307, 6.754], [3.148, 7.397, 7.958], [1.824, 9.548, 8.282], [3.17, 6.574, 6.553], [3.683, 3.306, 8.732], [4.172, 9.455, 9.348], [8.686, 0.48, 11.418], [7.049, 2.31, 20.587], [9.355, 8.268, 12.649], [3.043, 3.886, 10.195], [3.752, 0.918, 11.033], [0.199, 6.823, 6.303], [8.494, 9.266, 6.875], [4.538, 7.1, 5.825], [6.724, 8.22, 5.304], [2.214, 2.825, 11.108], [9.148, 2.488, 14.964], [7.877, 6.436, 6.938], [0.592, 8.653, 8.869], [1.922, 5.144, 10.1], [10.077, 9.801, 9.352], [9.013, 0.434, 9.834], [7.91, 8.401, 13.46], [4.713, 5.752, 14.504], [7.638, 0.006, 9.113], [5.132, 7.658, 12.19], [4.002, 1.662, 16.168], [3.407, 5.007, 6.805], [8.854, 4.558, 8.733], [1.324, 6.703, 12.32], [5.357, 8.448, 6.242], [6.59, 3.274, 16.191], [4.016, 9.436, 6.584], [6.967, 1.97, 13.032], [8.147, 7.855, 6.093], [7.968, 3.675, 6.474], [6.979, 1.038, 6.766], [7.304, 10.127, 7.587], [2.538, 1.45, 11.966], [5.496, 5.518, 10.264], [4.462, 6.51, 15.943], [4.506, 4.257, 7.72], [0.11, 7.644, 7.705], [5.345, 5.358, 8.634], [4.963, 6.967, 10.738], [3.329, 9.028, 8.033], [9.567, 7.525, 5.325], [6.842, 2.643, 7.102], [8.346, 3.425, 11.009], [10.452, 3.105, 17.265], [6.134, 0.052, 11.228], [7.715, 10.239, 16.907], [4.423, 4.446, 10.901], [4.405, 6.904, 13.397], [4.258, 9.035, 12.006], [0.891, 6.157, 10.86], [6.701, 7.799, 12.528], [1.438, 0.211, 11.991], [10.23, 3.575, 24.694], [3.208, 9.266, 19.403], [9.921, 5.26, 20.99], [10.228, 10.265, 23.169], [4.979, 9.147, 22.882], [7.475, 0.63, 18.369], [4.927, 6.614, 20.527], [4.978, 6.425, 22.682], [4.979, 3.895, 22.872], [6.727, 3.576, 24.692], [1.556, 0.021, 19.022], [8.478, 9.15, 22.876], [4.949, 1.486, 20.515], [6.729, 5.014, 23.162], [10.231, 6.381, 24.634], [10.226, 1.132, 24.646], [6.539, 10.438, 21.007], [1.478, 9.145, 22.877], [1.964, 7.627, 18.918], [0.891, 3.844, 14.918], [1.478, 7.673, 24.266], [3.286, 0.043, 21.033], [3.278, 4.041, 19.061], [8.48, 3.9, 22.88], [8.567, 9.251, 19.739], [0.111, 7.859, 20.791], [9.048, 5.293, 16.146], [6.486, 9.255, 19.276], [4.986, 1.174, 22.685], [8.479, 6.428, 22.68], [3.226, 8.821, 24.696], [6.787, 5.122, 21.032], [3.29, 7.784, 20.928], [4.85, 0.178, 18.937], [2.905, 6.69, 17.289], [1.479, 2.426, 24.271], [8.8, 7.186, 20.622], [4.978, 7.674, 24.269], [4.346, 5.732, 18.716], [8.321, 4.412, 18.618], [10.231, 5.012, 23.163], [3.229, 6.379, 24.638], [1.483, 6.422, 22.68], [10.227, 8.823, 24.693], [3.229, 10.26, 23.168], [10.132, 4.979, 17.836], [6.728, 6.382, 24.637], [6.729, 8.824, 24.695], [8.48, 1.18, 22.685], [1.241, 1.288, 20.546], [1.481, 3.893, 22.876], [6.744, 7.639, 20.518], [3.23, 3.573, 24.693], [3.23, 5.011, 23.163], [8.478, 7.678, 24.264], [4.98, 2.428, 24.267], [3.231, 1.131, 24.637], [8.48, 0.744, 20.478], [1.475, 1.173, 22.688], [9.217, 6.791, 18.65], [9.866, 2.316, 20.232], [6.729, 10.266, 23.17], [8.299, 3.887, 20.463], [10.276, 0.006, 21.142], [8.13, 7.609, 14.835], [8.479, 2.427, 24.271], [5.009, 2.852, 18.919], [9.241, 10.194, 16.513], [6.733, 1.133, 24.645], [2.924, 2.461, 20.333], [1.006, 6.431, 16.665], [1.573, 6.509, 20.59], [6.537, 0.401, 16.039], [1.427, 5.065, 19.065], [10.401, 6.169, 14.425], [3.666, 4.566, 14.249], [3.31, 5.166, 20.991], [7.025, 5.504, 10.842], [7.026, 6.252, 16.786], [1.214, 8.68, 14.185], [4.854, 8.106, 18.966], [2.902, 8.738, 17.016], [2.945, 1.756, 13.5], [2.804, 3.136, 15.276], [8.51, 4.865, 13.128], [6.238, 5.215, 14.516], [7.526, 9.981, 13.498], [7.19, 8.732, 17.398], [5.703, 1.861, 17.197], [2.834, 10.205, 15.162], [0.742, 8.828, 12.356], [7.493, 3.379, 14.362], [2.975, 4.165, 17.047], [10.461, 8.844, 17.99]]}, "structure_after_r2SCAN": {"cell_angstrom": [10.5, 10.5, 30.0], "elements": "O O O O O O Si Si O Si Si O Si Si O O O Si O O O O O Si O Si O O O O O O Si O O Si Si Si O Si O O O O Si O O O Si O O Si Si Si O Si O O O Si O Si O O O Si O O O Si O O O Hf O Hf O O Hf O O O O O Hf Hf O O O O O O Hf O Hf O O O O Hf O O O O O O Hf Hf Hf Hf O O Hf O O O Hf Hf O O O Hf O O O Hf Hf Hf O Hf O O O Hf Hf O O Hf O O O O O Hf O O Ac O O O Ac O O O O Zr O O O O Zr Ac Zr Zr O Ac", "tags": "0100101101011100000011111000011001011101100101010000111000100011111111112112211222121222121121121111222111121211222221222121222221211211121121111111111111111111111111", "positions_angstrom": [[6.141, 8.973, 7.599], [9.8, 5.612, 11.032], [9.391, 1.949, 9.359], [10.166, 5.298, 6.553], [0.848, 7.689, 10.155], [6.963, 2.756, 8.712], [8.365, 3.17, 9.423], [-0.204, 2.344, 15.539], [1.742, 6.793, 5.781], [4.601, 10.116, 10.799], [8.683, 5.002, 7.159], [1.025, 1.278, 15.451], [8.339, 4.948, 11.474], [7.234, 0.542, 12.3], [5.403, 3.307, 6.754], [3.148, 7.397, 7.958], [1.824, 9.548, 8.282], [3.17, 6.574, 6.553], [3.683, 3.306, 8.732], [4.172, 9.455, 9.348], [8.661, 0.474, 11.426], [6.49, 2.033, 20.361], [9.218, 8.206, 12.578], [3.017, 3.883, 10.187], [3.745, 0.94, 10.97], [0.199, 6.823, 6.303], [8.494, 9.266, 6.875], [4.538, 7.1, 5.825], [6.724, 8.22, 5.304], [2.162, 2.804, 11.04], [8.88, 2.167, 14.8], [7.877, 6.436, 6.938], [0.592, 8.653, 8.869], [1.896, 5.146, 10.098], [10.077, 9.801, 9.352], [9.011, 0.432, 9.85], [7.81, 8.359, 13.439], [4.361, 5.641, 14.334], [7.638, 0.006, 9.113], [5.008, 7.647, 12.162], [3.636, 1.676, 16.128], [3.407, 5.007, 6.805], [8.854, 4.558, 8.733], [1.248, 6.724, 12.312], [5.357, 8.448, 6.242], [6.276, 3.14, 16.081], [4.016, 9.436, 6.584], [6.851, 1.962, 12.965], [8.147, 7.855, 6.093], [7.968, 3.675, 6.474], [6.979, 1.038, 6.766], [7.304, 10.127, 7.587], [2.464, 1.394, 11.854], [5.449, 5.538, 10.255], [4.063, 6.376, 15.782], [4.506, 4.257, 7.72], [0.11, 7.644, 7.705], [5.345, 5.358, 8.634], [4.905, 6.991, 10.685], [3.329, 9.028, 8.033], [9.567, 7.525, 5.325], [6.842, 2.643, 7.102], [8.28, 3.416, 10.988], [10.126, 2.815, 17.087], [6.121, 0.013, 11.198], [7.122, 10.03, 16.693], [4.39, 4.457, 10.897], [4.173, 6.853, 13.264], [4.191, 9.058, 12.001], [0.854, 6.145, 10.863], [6.553, 7.754, 12.578], [1.369, 0.171, 11.784], [9.648, 3.292, 24.459], [2.644, 8.988, 19.16], [9.336, 4.984, 20.769], [9.646, 9.983, 22.934], [4.396, 8.864, 22.646], [6.878, 0.421, 18.159], [4.381, 6.356, 20.318], [4.396, 6.142, 22.447], [4.397, 3.613, 22.637], [6.144, 3.293, 24.456], [0.972, -0.289, 18.812], [7.896, 8.868, 22.641], [4.356, 1.21, 20.303], [6.146, 4.731, 22.927], [9.649, 6.099, 24.399], [9.644, 0.849, 24.41], [5.974, 10.162, 20.788], [0.895, 8.863, 22.642], [1.444, 7.322, 18.69], [0.534, 3.638, 14.74], [0.895, 7.39, 24.03], [2.694, -0.222, 20.814], [2.71, 3.789, 18.862], [7.897, 3.618, 22.645], [7.995, 8.982, 19.483], [-0.458, 7.581, 20.511], [8.575, 4.859, 15.818], [5.916, 8.995, 19.057], [4.404, 0.892, 22.45], [7.896, 6.145, 22.444], [2.643, 8.539, 24.461], [6.228, 4.848, 20.783], [2.724, 7.508, 20.718], [4.283, -0.087, 18.746], [2.472, 6.428, 17.111], [0.896, 2.144, 24.035], [8.236, 6.904, 20.35], [4.396, 7.392, 24.033], [3.832, 5.463, 18.539], [7.852, 4.082, 18.376], [9.648, 4.729, 22.927], [2.647, 6.096, 24.403], [0.901, 6.14, 22.445], [9.644, 8.54, 24.458], [2.646, 9.977, 22.932], [9.65, 4.67, 17.566], [6.146, 6.099, 24.402], [6.147, 8.541, 24.459], [7.897, 0.897, 22.45], [0.67, 0.985, 20.31], [0.898, 3.611, 22.641], [6.196, 7.378, 20.297], [2.648, 3.29, 24.458], [2.647, 4.729, 22.928], [7.895, 7.395, 24.029], [4.398, 2.145, 24.032], [2.649, 0.848, 24.402], [7.916, 0.461, 20.252], [0.892, 0.89, 22.452], [8.626, 6.497, 18.362], [9.293, 2.033, 20.013], [6.146, 9.983, 22.934], [7.754, 3.596, 20.23], [9.7, -0.276, 20.916], [8.038, 7.531, 14.798], [7.897, 2.145, 24.036], [4.472, 2.64, 18.78], [8.656, 10.067, 16.356], [6.151, 0.85, 24.41], [2.334, 2.176, 20.072], [0.508, 6.198, 16.512], [1.007, 6.246, 20.358], [5.88, 0.169, 15.866], [0.846, 4.763, 18.894], [10.145, 6.042, 14.25], [3.266, 4.515, 14.038], [2.747, 4.876, 20.762], [6.993, 5.542, 10.763], [6.585, 6.008, 16.661], [1.105, 8.737, 14.105], [4.31, 7.822, 18.77], [2.479, 8.544, 16.904], [2.836, 1.664, 13.396], [2.466, 3.011, 15.069], [8.293, 4.849, 13.069], [5.881, 5.098, 14.388], [7.45, 9.947, 13.482], [6.602, 8.523, 17.168], [5.352, 1.776, 17.101], [2.924, 10.044, 15.115], [0.611, 8.835, 12.313], [7.364, 3.363, 14.368], [2.494, 4.141, 16.836], [9.944, 8.563, 17.664]]}, "run_times": ["melt and quench of 2 cells with the learned potential PET-MAD, 64 runs (166 atoms): 3,029 to 5,940 s each on 4 vCPUs (AMD EPYC, Intel Xeon).", "r²SCAN relaxation, 128 runs (166 atoms): 300 to 3,095 s each on 16 vCPUs (AMD EPYC, Intel Xeon).", "HSE06 single point, 4 runs (166 atoms): 790 to 1,558 s each on 16 vCPUs (AMD EPYC, Intel Xeon)."]}